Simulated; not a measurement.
{"formula": "CsAgAl2Br8", "space_group": "P-3", "property": "relaxed structure and formation energy", "method": {"name": "r²SCAN+rVV10", "program": "dft"}, "notes": ["A learned potential took the relaxation's first steps, and DFT finished it. No distortion of lower symmetry was looked for, except any that an order of spins or orbitals brings, so the crystal may be unstable against one.", "The hull is built from a list of measured and predicted phases of these elements, in the same method. Most of those were relaxed by a learned potential and then loosely by DFT, which in a few left the potential's cell as it was.", "In our tests the cohesive energies of 22 transition metals missed by 0.4 eV per atom on average, and a compound carries its elements' errors in proportion.", "A label such as Br1 counts that element's sites, in the structure's order.", "The formation energy is relative to bcc Cs, fcc Ag, fcc Al and solid Br₂.", "Our list of phases has no other structure of this formula, so none was compared.", "r²SCAN+rVV10 puts Cu's and Ag's filled d levels too high, so such a compound's gap is typically 1 to 2 eV too narrow, and can close."], "structure": {"cell": {"a": 6.715, "c": 9.66}, "sites": [["Cs", "1a", 0, 0, 0], ["Ag", "1b", 0, 0, 0.5], ["Al", "2d", "1/3", "2/3", 0.2511], ["Br", "2d", "1/3", "2/3", 0.0123], ["Br", "6g", 0.0009, 0.3427, 0.3245]], "relaxed_in": "r²SCAN+rVV10", "before_relaxation": {"source": "a calculated one from the Alexandria database", "space_group": "P-3", "cell": {"a": 6.962, "c": 10.248}, "sites": [["Cs", "1a", 0, 0, 0], ["Ag", "1b", 0, 0, 0.5], ["Al", "2d", "1/3", "2/3", 0.2576], ["Br", "2d", "1/3", "2/3", 0.0304], ["Br", "6g", 0.0173, 0.3431, 0.3267]]}}, "values": {"formation_energy_eV_per_atom": -1.319, "energy_above_hull_meV_per_atom": 0, "cohesive_energy_eV_per_atom": 3.26, "band_gap_eV": 3.69, "gap_is_direct": false, "least_direct_gap_eV": 3.79, "density_g_per_cm3": 4.11, "volume_Å3_per_atom": 31.44, "magnetic_order": "none", "dimensions_of_bonding": 3, "is_polar": false, "nearest_neighbours_Å": {"Al–Br": 2.31, "Ag–Br": 2.86, "Cs–Br": 3.88}, "neighbours": {"Cs": "12 Br (6 at 3.88 and 6 at 3.89 Å) [CsBr₁₂ cuboctahedron]", "Ag": "6 Br at 2.86 Å [AgBr₆ octahedron]", "Al": "4 Br (1 at 2.31 and 3 at 2.32 Å) [AlBr₄ tetrahedron]", "Br1": "1 Al at 2.31 Å and 3 Cs at 3.88 Å", "Br2": "1 Al at 2.32 Å, 1 Ag at 2.86 Å (Al–Br–Ag 123°) and 1 Cs at 3.89 Å"}, "lowest_mixture_of_other_formulas": [{"formula": "AgAlBr4", "space_group": "P-42c", "share_of_atoms": 0.5, "formation_energy_eV_per_atom": -0.98, "structure_is_by_analogy": true}, {"formula": "CsAlBr4", "space_group": "P2_12_12_1", "share_of_atoms": 0.5, "formation_energy_eV_per_atom": -1.634, "structure_is_by_analogy": true}], "energy_above_that_mixture_meV_per_atom": -12}, "notes_on_the_results": {"notes": ["Through its 6 Br, Ag shares corners with 6 Al. Through its 4 Br, Al shares corners with 3 Ag. That count leaves out Cs.", "The CsAlBr₄ in the mixture lies 5 meV per atom below a measured form, which is in space group Pnma (COD 1557179).", "No moments survive from a start with parallel spins.", "The band gap is indirect, from M to Γ. The least direct gap lies at Γ."], "on_the_method": {"known_error": "On compounds with a large volume per atom in our tests, it missed measured formation enthalpies by 0.06 eV per atom and volumes by 1.7% on average. Its competing phases and elements may have used any of our builds. Put on one zero, their energies agreed within 0.13 meV per atom in nine of ten, but about one magnetic run in fifty ended in another state."}}, "run_times": {"relaxation_and_ground_state": ["The learned potential PET-MAD, first guess at the structure, which DFT may not use (12 atoms): 15 s on 4 vCPUs (Intel Xeon).", "r²SCAN+rVV10 single point (12 atoms, 24 k-points, spin-polarised): 8 s on 4 vCPUs (AMD EPYC).", "r²SCAN+rVV10 single point (12 atoms, 150 k-points): 5 s on 16 vCPUs (AMD EPYC).", "r²SCAN+rVV10 relaxation (12 atoms, 24 k-points, 6 steps): 11 s on 16 vCPUs (AMD EPYC).", "r²SCAN+rVV10 single point with band energies (12 atoms, 24 k-points, bands at 31 k-points): 6 s on 16 vCPUs (Intel Xeon).", "r²SCAN+rVV10 single point with band energies (12 atoms, 24 k-points, bands at 10 k-points): 10 s on 4 vCPUs (Intel Xeon).", "Together these used 8.1 vCPU-minutes."]}}